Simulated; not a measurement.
{"material": "amorphous SiO₂/largely crystalline HfO₂ with an oxide layer of 75% In and 25% Ca", "family": "dipole layers between amorphous silica and largely crystalline hafnia", "design": {"dopant": "Ca", "codopant": "In", "share": 75}, "added_cations_1e14_per_cm2": {"Ca": 1.81, "In": 5.44}, "method": "Learned potentials made this structure. NEP89 quenched the two films, and PET-MAD relaxed them, and then, with every mass set to 25 u, melted the middle of the stack at 5000 K, held it at 3200 K for 4.5 ps, cooled it to 1400 K in 9 ps and then to 100 K, and relaxed it. r²SCAN at 500 eV (PAW, Γ point, dipole correction) then relaxed it for up to 12 steps, towards 0.12 eV/Å. Atoms tagged 0 stayed where the potentials put them, and those tagged 2 moved as one body. The undoped stacks' and crystalline oxides' values were calculated beforehand in the DFT code, with the same PAW files. A threshold shift is the vacuum step of a blank, which is the same stack with a layer of HfO₂, less this stack's.", "check_against_measurements": "This method missed its check: for six elements, differences between mean shifts were 0.32 V off, where 0.25 was allowed and predicting no change gives 0.44. That supports a large change's direction, and not its size. The other quantities are unchecked. No measured shift was compared for Ca. No measured shift was compared for In.", "limits": "There is no silicon channel, gate metal or fixed charge, and the layer was put at the interface by hand. The potentials have no explicit long-range electrostatics. PET-MAD's energies favour large dipoles more than r²SCAN's do, so it probably exaggerates differences between layers. The slab's free faces can set its gap. The melt's height is fixed by an assumed volume for each oxide, which the added thickness mostly repeats.", "note": "This is one small glass. Its step scatters from glass to glass by 0.6 to 1.2 V, depending on the layer, so only the mean of many is a prediction. A state's shares are as the DFT code divides it among the atoms, and another division would give other shares.", "zero_of_the_shifts": "The blank only adds HfO₂ to HfO₂, which should shift nothing, yet its vacuum step lies 0.26 ± 0.05 V from that of the stack with no layer, for an unknown cause. So the zero of these shifts is unsure by about that much, and those from the blank were mostly more negative than the measured ones.", "threshold_shift_of_all_cells_V": {"mean": -0.485, "standard_error": 0.079, "cells": 127, "mean_from_the_stack_with_no_layer": -0.219}, "r2SCAN": {"vacuum_step_hafnia_less_silica_eV": 1.126, "slab_gap_eV": 2.803, "highest_filled_state_shares": {"Si": 0.0, "O": 0.93, "Hf": 0.07, "In": 0.0, "Ca": 0.0}, "lowest_empty_state_shares": {"Si": 0.07, "O": 0.57, "Hf": 0.03, "In": 0.3, "Ca": 0.02}, "threshold_shift_V": -1.522, "largest_force_left_eV_per_angstrom": 0.682, "dopants": {"Ca": {"effective_coordination_number": 6.45, "oxygen_bond_angstrom": 2.447, "share_of_its_oxygens_on_Si": 0.85, "share_of_its_oxygens_on_Hf": 0.38}, "In": {"effective_coordination_number": 4.56, "oxygen_bond_angstrom": 2.111, "share_of_its_oxygens_on_Si": 0.59, "share_of_its_oxygens_on_Hf": 0.56}}, "Si_O_Si_bridges": 38, "oxygens_on_one_Si": 21, "O_O_bonds": 0}, "structure_from_the_learned_potentials": {"cell_angstrom": [10.5, 10.5, 30.0], "elements": "Si O O Si Si Si Si O O Si Si O Si O O O O O O Si O O Si O O O O Si O Si O Si O O O O O O Si O O O Si O Si O Si Si O Si O Si Si O O Si O O O O O O O Si O Si O O O O O O O O O O Hf O O O O O O Hf Hf O Hf Hf Hf Hf O Hf O O Hf Hf Hf O O O O O O Hf Hf O O O O O O O Hf O O Hf O O O O O Hf O Hf O O O O O O O Hf O Hf O Hf Hf O O O Hf O Hf Hf In O O In In O Ca O O O Ca O O In O O In In O", "tags": "1110011111001010100011011001101010001010101110000111001010011011011101011112112112111111121112112111212211211121221112212111221212211211211122111111111111111111111", "positions_angstrom": [[9.476, 0.149, 14.207], [4.551, 4.577, 10.819], [1.585, 9.013, 13.674], [3.596, 3.694, 6.794], [5.059, 10.08, 8.614], [8.006, 4.688, 12.171], [1.389, 7.663, 18.665], [4.093, 9.342, 13.099], [8.194, 1.269, 14.33], [2.824, 10.02, 13.86], [6.963, 6.134, 8.382], [6.933, 4.547, 8.672], [9.798, 9.502, 11.18], [4.485, 0.013, 5.404], [6.459, 4.687, 12.75], [4.47, 0.942, 7.918], [1.697, 3.316, 12.88], [0.477, 1.61, 8.061], [4.698, 9.013, 7.466], [1.615, 8.083, 7.253], [4.167, 6.235, 12.724], [10.302, 5.88, 9.484], [4.222, 6.594, 6.747], [0.149, 4.633, 11.641], [8.062, 3.698, 10.902], [10.227, 4.294, 7.404], [6.672, 10.283, 8.781], [2.916, 2.623, 13.615], [4.296, 3.567, 13.39], [5.058, 1.201, 6.401], [8.048, 6.956, 16.324], [3.952, 9.093, 6.003], [10.008, 0.018, 9.917], [4.401, 7.62, 5.466], [2.312, 8.982, 6.044], [0.42, 6.954, 7.181], [0.884, 5.775, 13.862], [8.428, 6.353, 7.679], [4.36, 3.21, 9.849], [5.656, 6.439, 7.49], [0.491, 8.449, 11.194], [4.059, 3.789, 8.342], [6.59, 0.711, 14.06], [3.495, 2.101, 10.601], [7.258, 3.253, 9.576], [4.502, 2.638, 5.95], [7.608, 0.792, 7.882], [0.862, 3.185, 7.878], [8.03, 2.126, 8.753], [7.45, 7.476, 11.176], [9.587, 10.262, 12.635], [0.95, 5.052, 10.3], [9.959, 5.845, 7.92], [2.048, 3.235, 6.778], [8.314, 6.232, 11.788], [10.395, 0.1, 8.315], [6.73, 6.99, 9.746], [1.39, 3.783, 9.305], [3.802, 5.15, 6.146], [4.439, 9.605, 10.028], [6.185, 1.084, 12.563], [8.996, 0.065, 7.453], [1.506, 3.591, 17.369], [4.853, 4.803, 12.418], [0.916, 9.347, 8.054], [0.388, 4.296, 13.262], [5.851, 2.55, 9.92], [8.384, 8.73, 10.902], [6.688, 1.162, 6.566], [2.122, 6.096, 10.784], [2.917, 7.122, 7.662], [6.15, 7.789, 12.042], [3.862, 2.485, 20.311], [1.413, 3.551, 19.892], [8.79, 10.154, 20.084], [6.661, 0.21, 24.596], [1.297, 1.802, 16.326], [9.777, 2.418, 17.008], [8.591, 5.987, 22.956], [1.137, 8.307, 20.116], [3.527, 4.832, 16.738], [9.855, 3.946, 22.215], [4.976, 10.201, 18.463], [5.068, 3.928, 15.669], [7.43, 8.738, 16.258], [2.847, 10.371, 15.452], [10.296, 3.988, 18.56], [5.049, 6.728, 20.218], [0.131, 2.268, 21.287], [5.189, 5.787, 23.466], [8.993, 7.494, 20.771], [5.476, 2.226, 21.62], [10.186, 5.702, 19.584], [3.502, 9.378, 23.424], [3.307, 3.518, 18.544], [10.222, 5.934, 21.634], [7.528, 7.565, 22.25], [5.304, 6.786, 18.278], [7.697, 8.646, 18.211], [7.543, 0.834, 17.728], [6.573, 4.788, 24.44], [3.71, 10.245, 20.711], [0.293, 7.488, 22.72], [5.421, 9.829, 23.406], [2.708, 10.438, 19.072], [6.356, 8.356, 20.616], [7.335, 2.653, 22.506], [6.198, 5.958, 21.679], [5.179, 5.919, 15.278], [3.612, 7.472, 21.218], [1.913, 2.45, 22.341], [0.828, 0.224, 17.546], [2.665, 0.522, 22.168], [5.987, 7.857, 23.576], [9.053, 4.165, 13.352], [6.734, 10.147, 19.66], [7.03, 3.596, 16.041], [6.306, 0.242, 21.788], [4.547, 4.074, 22.442], [6.501, 1.907, 19.844], [3.435, 6.518, 23.968], [2.826, 4.057, 21.454], [5.183, 3.193, 17.647], [7.124, 2.83, 18.176], [8.47, 9.244, 22.867], [9.814, 0.778, 22.311], [8.138, 4.572, 18.475], [8.826, 2.374, 24.545], [10.469, 7.892, 17.837], [1.762, 5.613, 21.933], [4.382, 1.264, 22.992], [8.825, 6.727, 18.219], [10.124, 5.421, 16.962], [8.103, 0.903, 23.426], [9.461, 2.436, 19.599], [10.127, 9.229, 21.528], [8.227, 4.029, 23.641], [2.055, 6.262, 18.134], [1.262, 0.705, 20.34], [3.893, 4.976, 19.84], [2.385, 7.646, 22.724], [1.38, 9.577, 22.472], [1.388, 5.339, 16.09], [3.982, 6.924, 16.865], [4.536, 0.549, 11.536], [6.72, 9.63, 14.391], [2.974, 1.044, 13.111], [5.274, 7.734, 13.932], [4.627, 0.223, 16.549], [0.297, 0.916, 14.751], [0.939, 8.946, 15.991], [5.575, 1.439, 15.145], [0.388, 3.696, 14.911], [3.019, 1.5, 17.714], [4.253, 7.152, 10.511], [2.292, 7.074, 15.652], [2.957, 2.671, 15.227], [8.859, 3.21, 15.289], [2.602, 8.655, 17.988], [5.2, 8.491, 16.016], [1.409, 7.242, 12.507], [9.533, 0.6, 18.431], [9.192, 9.477, 15.32]]}, "structure_after_r2SCAN": {"cell_angstrom": [10.5, 10.5, 30.0], "elements": "Si O O Si Si Si Si O O Si Si O Si O O O O O O Si O O Si O O O O Si O Si O Si O O O O O O Si O O O Si O Si O Si Si O Si O Si Si O O Si O O O O O O O Si O Si O O O O O O O O O O Hf O O O O O O Hf Hf O Hf Hf Hf Hf O Hf O O Hf Hf Hf O O O O O O Hf Hf O O O O O O O Hf O O Hf O O O O O Hf O Hf O O O O O O O Hf O Hf O Hf Hf O O O Hf O Hf Hf In O O In In O Ca O O O Ca O O In O O In In O", "tags": "1110011111001010100011011001101010001010101110000111001010011011011101011112112112111111121112112111212211211121221112212111221212211211211122111111111111111111111", "positions_angstrom": [[9.276, 0.125, 14.081], [4.461, 4.535, 10.806], [1.413, 8.901, 13.68], [3.596, 3.694, 6.794], [5.059, 10.08, 8.614], [7.888, 4.664, 12.16], [0.789, 7.487, 18.604], [3.848, 9.23, 12.865], [8.008, 1.191, 14.148], [2.673, 9.897, 13.802], [6.963, 6.134, 8.382], [6.933, 4.547, 8.672], [9.791, 9.462, 11.111], [4.485, 0.013, 5.404], [6.344, 4.568, 12.711], [4.47, 0.942, 7.918], [1.476, 3.197, 12.816], [0.477, 1.61, 8.061], [4.698, 9.013, 7.466], [1.615, 8.083, 7.253], [4.164, 6.246, 12.653], [10.288, 5.872, 9.478], [4.222, 6.594, 6.747], [0.074, 4.684, 11.64], [8.027, 3.677, 10.896], [10.227, 4.294, 7.404], [6.672, 10.283, 8.781], [2.699, 2.496, 13.532], [4.06, 3.504, 13.295], [5.058, 1.201, 6.401], [7.763, 6.943, 16.13], [3.952, 9.093, 6.003], [10.013, 0.028, 9.895], [4.401, 7.62, 5.466], [2.312, 8.982, 6.044], [0.42, 6.954, 7.181], [0.775, 5.74, 13.871], [8.428, 6.353, 7.679], [4.317, 3.184, 9.84], [5.656, 6.439, 7.49], [0.527, 8.453, 11.127], [4.059, 3.789, 8.342], [6.448, 0.709, 13.888], [3.414, 2.067, 10.523], [7.224, 3.241, 9.57], [4.502, 2.638, 5.95], [7.608, 0.792, 7.882], [0.862, 3.185, 7.878], [8.03, 2.126, 8.753], [7.418, 7.483, 11.094], [9.456, 10.184, 12.526], [0.919, 5.037, 10.308], [9.959, 5.845, 7.92], [2.048, 3.235, 6.778], [8.166, 6.216, 11.79], [10.395, 0.1, 8.315], [6.681, 6.987, 9.705], [1.39, 3.783, 9.305], [3.802, 5.15, 6.146], [4.367, 9.565, 9.961], [6.039, 1.048, 12.382], [8.996, 0.065, 7.453], [1.214, 3.518, 17.334], [4.744, 4.759, 12.406], [0.916, 9.347, 8.054], [0.257, 4.26, 13.267], [5.813, 2.546, 9.881], [8.441, 8.63, 10.718], [6.688, 1.162, 6.566], [2.094, 6.069, 10.774], [2.917, 7.122, 7.662], [6.111, 7.918, 11.885], [3.367, 2.302, 20.128], [0.79, 3.344, 19.845], [8.271, 9.96, 19.937], [6.088, -0.012, 24.438], [0.853, 1.804, 16.189], [9.408, 2.388, 16.864], [8.018, 5.765, 22.797], [0.442, 7.99, 20.09], [3.338, 4.621, 16.636], [9.282, 3.724, 22.056], [4.594, 10.012, 18.221], [4.848, 3.602, 15.485], [7.228, 8.788, 16.139], [2.849, 10.139, 15.38], [9.907, 3.883, 18.45], [4.488, 6.55, 20.065], [-0.459, 2.076, 21.144], [4.615, 5.565, 23.307], [8.372, 7.287, 20.626], [4.945, 1.979, 21.448], [9.573, 5.543, 19.464], [2.928, 9.156, 23.265], [3.052, 3.319, 18.364], [9.65, 5.721, 21.496], [6.954, 7.343, 22.091], [5.016, 6.473, 18.15], [7.173, 8.418, 18.123], [7.24, 0.527, 17.458], [6.0, 4.566, 24.281], [3.139, 10.087, 20.52], [-0.28, 7.266, 22.561], [4.848, 9.607, 23.247], [2.159, 10.306, 18.88], [5.756, 8.164, 20.475], [6.762, 2.431, 22.348], [5.594, 5.751, 21.492], [5.121, 5.52, 15.042], [3.019, 7.28, 21.029], [1.34, 2.228, 22.182], [0.41, 0.154, 17.335], [2.092, 0.3, 22.01], [5.413, 7.635, 23.417], [8.942, 4.211, 13.348], [6.239, 9.886, 19.496], [6.763, 3.36, 15.946], [5.733, 0.02, 21.63], [3.974, 3.852, 22.284], [6.052, 1.678, 19.651], [2.861, 6.296, 23.809], [2.254, 3.845, 21.299], [4.846, 2.669, 17.403], [6.928, 2.535, 18.055], [7.896, 9.022, 22.709], [9.24, 0.556, 22.152], [7.688, 4.41, 18.216], [8.252, 2.152, 24.387], [9.935, 7.798, 17.69], [1.188, 5.391, 21.775], [3.808, 1.042, 22.834], [8.297, 6.614, 18.092], [9.714, 5.271, 16.764], [7.53, 0.68, 23.268], [8.868, 2.28, 19.379], [9.551, 9.006, 21.402], [7.654, 3.807, 23.482], [1.29, 6.021, 18.089], [0.642, 0.494, 20.103], [3.343, 4.798, 19.672], [1.811, 7.423, 22.565], [0.806, 9.355, 22.313], [1.229, 5.292, 16.162], [4.157, 6.599, 16.437], [4.34, 0.47, 11.489], [6.479, 9.627, 14.252], [2.769, 0.927, 13.021], [5.258, 7.851, 13.716], [4.332, 0.625, 16.564], [0.149, 0.845, 14.576], [0.757, 8.83, 15.93], [5.326, 1.452, 14.877], [0.249, 3.648, 14.894], [2.558, 1.366, 17.577], [4.174, 7.189, 10.497], [2.279, 6.954, 15.726], [2.732, 2.477, 15.142], [8.664, 3.896, 15.491], [1.96, 8.514, 18.041], [5.243, 8.15, 15.758], [1.293, 7.18, 12.481], [9.188, 0.366, 18.363], [9.005, 9.416, 15.153]]}, "run_times": ["melt and quench of 2 cells with the learned potential PET-MAD, 64 runs (163 atoms): 2,152 to 5,158 s each on 4 vCPUs (AMD EPYC, Intel Xeon).", "r²SCAN relaxation, 127 runs (163 atoms): 127 to 1,056 s each on 16 vCPUs (AMD EPYC, Intel Xeon).", "HSE06 single point, 4 runs (163 atoms): 449 to 488 s each on 16 vCPUs (AMD EPYC)."]}